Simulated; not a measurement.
{"formula": "Ba2MgGe2O7", "space_group": "P-42_1m", "property": "dielectric response", "method": {"name": "r²SCAN perturbation theory, at 0 K", "program": "dft", "known_error": "In our tests against measurements, in r²SCAN, electronic permittivities of main-group and closed-shell compounds were typically 4% too high (65 crystals), and static ones under 20 were 4% off (85, mostly measured at room temperature)."}, "notes": ["The indices and the reflectance, at normal incidence, hold well below the gap and above the vibrations, and the polarisability is by Clausius and Mossotti's relation. A single permittivity is a mean over directions, and the single index and the reflectance follow from the mean electronic permittivity. The principal indices are listed lowest first, and the birefringence is their spread.", "Tensors have x along a and y in the plane of a and b, and a Born tensor is that of the atom at its site's listed position, with a row for each direction of the field. An element's sites are numbered in the structure's order.", "The listed frequencies are harmonic, at Γ and transverse, with each degenerate set given once. Stability away from Γ wasn't calculated.", "The static permittivity is for a cell that keeps its shape, so it leaves out any part from a piezoelectric strain.", "The remaining notes are on the crystal's structure and ground state.", "The gap in r²SCAN is typically 20 to 30% too narrow, by our tests."], "values": {"static_permittivity": 8.48, "electronic_permittivity": 2.99, "ionic_permittivity": 5.49, "refractive_index": 1.73, "principal_refractive_indices": [1.715, 1.715, 1.755], "birefringence": 0.039, "reflectance_below_the_gap": 0.071, "electronic_polarisability_Å3_per_formula_unit": 18.6, "static_permittivity_tensor": [[8.86, 0, 0], [0, 8.86, 0], [0, 0, 7.72]], "electronic_permittivity_tensor": [[2.94, 0, 0], [0, 2.94, 0], [0, 0, 3.08]], "born_charges_e": [{"site": "Ba", "mean": 2.62, "tensor": [[2.52, 0.43, -0.15], [0.43, 2.52, -0.15], [0.04, 0.04, 2.8]]}, {"site": "Mg", "mean": 1.97, "tensor": [[2.23, -0.04, 0], [0.04, 2.23, 0], [0, 0, 1.45]]}, {"site": "Ge", "mean": 2.95, "tensor": [[2.87, 0.15, 0.07], [0.15, 2.87, 0.07], [-0.04, -0.04, 3.13]]}, {"site": "O1", "mean": -2.03, "tensor": [[-2.17, 0.81, 0], [0.81, -2.17, 0], [0, 0, -1.74]]}, {"site": "O2", "mean": -1.88, "tensor": [[-1.62, -0.15, -0.06], [-0.15, -1.62, -0.06], [-0.01, -0.01, -2.41]]}, {"site": "O3", "mean": -1.83, "tensor": [[-1.72, -0.07, 0.09], [-0.18, -2.08, -0.17], [0.06, -0.11, -1.69]]}], "infrared_active_frequencies_cm-1": [68, 96, 108, 121, 136, 159, 162, 162, 203, 220, 230, 253, 289, 291, 314, 340, 408, 417, 476, 477, 502, 502, 709, 718, 756, 759, 770, 845], "permittivity_that_each_adds": [0.0, 0.74, 0.71, 0.0, 0.58, 0.19, 0.53, 0.19, 0.26, 0.01, 0.0, 0.01, 0.25, 0.01, 1.16, 0.03, 0.01, 0.0, 0.06, 0.0, 0.01, 0.26, 0.14, 0.14, 0.01, 0.14, 0.01, 0.02], "other_optical_frequencies_cm-1": [58, 87, 90, 106, 127, 129, 150, 179, 203, 213, 241, 246, 295, 311, 361, 418, 436, 457, 495, 724, 765, 774, 774], "highest_polar_longitudinal_frequency_cm-1": 853}, "measured": ["Measured: static permittivity 7.76 (polycrystal, microwave dielectric measurement)."], "structure": {"cell": {"a": 8.387, "c": 5.562}, "sites": [["Ba", "4e", 0.1651, 0.6651, 0.491], ["Mg", "2a", 0, 0, 0], ["Ge", "4e", 0.3589, 0.8589, 0.0421], ["O", "2c", 0, 0.5, 0.8393], ["O", "4e", 0.3612, 0.8612, 0.7315], ["O", "8f", 0.0793, 0.1829, 0.8142]], "relaxed_in": "r²SCAN", "starting_structure": "a calculated one from the Materials Project"}, "ground_state": {"method": "r²SCAN", "program": "dft", "energy_above_hull_meV_per_atom": 0, "magnetic_order": "none"}, "notes_on_the_results": {"notes": ["Of the 5.49 that the ions add to the mean permittivity, 1.16 comes from the vibration at 314 cm⁻¹ (kinetic energy 79% O and 18% Ge), 0.74 from that at 96 cm⁻¹ (69% Ba, 18% Ge and 11% O) and 0.71 from that at 108 cm⁻¹ (49% Ba, 28% O and 17% Ge). The polar vibrations' mean frequency, weighted by what each adds and taken over inverse squares, is 154 cm⁻¹.", "The lowest optical vibration's kinetic energy is 96% Ba, and the highest one's 95% O."]}, "run_times": {"this_property": ["r²SCAN DFPT Γ-point phonons, permittivity and Born charges with their ground state (24 atoms, 24 k-points, 96-point k-mesh for the field's response in a reduced basis): 4.5 min on 16 vCPUs (AMD EPYC)."]}}